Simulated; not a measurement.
{"formula": "Fe17Ni12", "space_group": "I-43m", "property": "relaxed structure and formation energy", "method": {"name": "r²SCAN", "program": "dft", "known_error": "On magnetic metals in our tests, it missed measured formation enthalpies by 0.08 eV per atom and volumes by 2% on average. Its competing phases and elements may have used any of our builds. Put on one zero, their energies agreed within 0.13 meV per atom in nine of ten, but about one magnetic run in fifty ended in another state."}, "notes": ["A learned potential took the relaxation's first steps, and DFT finished it. No distortion of lower symmetry was looked for, except any that an order of spins or orbitals brings, so the crystal may be unstable against one.", "The hull is built from a list of measured and predicted phases of these elements, in the same method. Most of those were relaxed by a learned potential and then loosely by DFT, which in a few left the potential's cell as it was.", "In our tests the cohesive energies of 22 transition metals missed by 0.4 eV per atom on average, and a compound carries its elements' errors in proportion.", "The states at the Fermi level are averaged over about 0.1 eV.", "A label such as Fe1 counts that element's sites, in the structure's order.", "The formation energy is relative to ferromagnetic bcc Fe and ferromagnetic fcc Ni.", "Our list of phases has no other structure of this formula, so none was compared.", "r²SCAN puts the magnetic metals Cr, Fe and Co too low in energy beside many of their compounds, so one that has been made can seem unstable, most of all where that element is among its competing phases. In our tests, the formation energies of CoSb, Co₂P, Zr₂Co, HfCo₂, FeGe, FeSi and Cr₃Si lay about 0.1 to 0.2 eV per atom above measured ones, but those of Pt's alloys with Cr or Fe (CrPt₃, FePt, FePt₃ and Fe₃Pt) lay about as far below.", "r²SCAN can give a metal moments that are too large, or that the real one lacks, and can choose the wrong order."], "structure": {"cell": {"a": 8.738}, "sites": [["Fe", "2a", 0, 0, 0], ["Fe", "8c", 0.1773, 0.1773, 0.1773], ["Fe", "24g", 0.1409, 0.1409, 0.4572], ["Ni", "24g", 0.0936, 0.0936, 0.7166]], "relaxed_in": "r²SCAN", "before_relaxation": {"source": "a calculated one from the Alexandria database", "space_group": "I-43m", "cell": {"a": 8.767}, "sites": [["Fe", "2a", 0, 0, 0], ["Fe", "8c", 0.1782, 0.1782, 0.1782], ["Fe", "24g", 0.1405, 0.1405, 0.456], ["Ni", "24g", 0.0932, 0.0932, 0.716]]}}, "values": {"formation_energy_eV_per_atom": -0.013, "energy_above_hull_meV_per_atom": 78, "cohesive_energy_eV_per_atom": 4.67, "band_gap_eV": 0.0, "states_at_fermi_level_per_eV_per_atom": 0.72, "unenhanced_sommerfeld_coefficient_mJ_per_K2_per_mol_of_atoms": 1.71, "density_g_per_cm3": 8.23, "volume_Å3_per_atom": 11.5, "magnetic_order": "ferromagnetic", "kind_of_order_is_decided_in_this_method": true, "net_moment_μB_per_formula_unit": 57.74, "dimensions_of_bonding": 3, "is_polar": false, "nearest_neighbours_Å": {"Ni–Ni": 2.31, "Fe–Ni": 2.34, "Fe–Fe": 2.49}, "neighbours": {"Fe1": "4 Fe at 2.68 Å and 12 Ni at 2.73 Å", "Fe2": "7 Fe (3 at 2.49, 1 at 2.68 and 3 at 2.96 Å) and 9 Ni (6 at 2.64 and 3 at 2.85 Å)", "Fe3": "5 Ni (1 at 2.34, 2 at 2.45 and 2 at 2.58 Å) and 8 Fe (7 at 2.49 to 2.64 and 1 at 2.96 Å)", "Ni": "3 Ni (1 at 2.31 and 2 at 2.35 Å) and 9 Fe at 2.34 to 2.85 Å [distorted icosahedron]"}, "lowest_mixture_of_other_formulas": [{"formula": "FeNi", "space_group": "P4/mmm", "share_of_atoms": 0.778, "formation_energy_eV_per_atom": -0.105, "structure_is_from": "the Materials Project"}, {"formula": "Fe8Ni", "space_group": "I4/mmm", "share_of_atoms": 0.222, "formation_energy_eV_per_atom": -0.044, "structure_is_from": "Alexandria"}], "energy_above_that_mixture_meV_per_atom": 78}, "run_times": {"relaxation_and_ground_state": ["The learned potential PET-OMat, first guess at the structure, which DFT may not use (29 atoms): 13 s on 4 vCPUs (AMD EPYC).", "r²SCAN single point, 14 runs: from 31 s (29 atoms, 3×3×3 k-mesh, spin-polarised) to 2.0 min (29 atoms, 5×5×5 k-mesh, spin-polarised, light settings) on 4 vCPUs, summing to 16 min.", "r²SCAN single point (29 atoms, 7×7×7 k-mesh, spin-polarised): 60 s on 16 vCPUs (AMD EPYC).", "r²SCAN relaxation (29 atoms, 5×5×5 k-mesh, spin-polarised, 4 steps): 98 s on 4 vCPUs (Intel Xeon 6975P-C).", "r²SCAN relaxation (29 atoms, 5×5×5 k-mesh, spin-polarised, 5 steps): 27 s on 16 vCPUs (AMD EPYC).", "r²SCAN relaxation (29 atoms, 5×5×5 k-mesh, spin-polarised, 10 steps): 11 s on one H100 GPU.", "r²SCAN single point, 2 runs (spin-polarised, light settings): 4.5 min (29 atoms, 5×5×5 k-mesh) and 14 min (58 atoms, 54 k-points) on 4 vCPUs (Intel Xeon 6975P-C).", "r²SCAN single point with band energies (29 atoms, 7×7×7 k-mesh, bands at 47 k-points, spin-polarised): 5.2 min on 4 vCPUs (Intel Xeon 6975P-C).", "Together these used 3.2 vCPU-hours and 11 s of an H100."]}}